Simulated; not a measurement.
{"material": "amorphous ZrO₂", "defect": "interstitial Al", "method": "These results are calculated by density functional theory, in the hybrid HSE06 unless a key names another functional. The film is modelled by 6 periodic cells, with no surface, which were chosen from 12 for a low energy and a wide gap. First the learned potential PET-MAD-S 1.6 quenched them from the melt at about 70 K/ps, with springs to keep hot anions from pairing. r²SCAN then aged each by keeping whichever of over 100 local disturbances lowered it, and r²SCAN+rVV10 relaxed it to zero stress. Plain r²SCAN then relaxed its atoms once more. Each site is a random hollow of a cell. The film only relaxes about the defect, and isn't melted or annealed with it, so an impurity that was there during growth may be bonded otherwise. The search can move the defect by a bond or more, and to another place at each charge. Our plane-wave PAW DFT code relaxed each charge at fixed volume and spin, first in r²SCAN (500 eV) from distorted starts and from the neighbouring charges' structures, and then in HSE06 (450 eV) from the best of those, at Γ. Spin–orbit coupling and zero-point motion are left out. Charged cells have Kumagai and Oba's correction, and vertical levels that of Gake et al., both in our own code, with the film's dielectric constants from perturbation theory in r²SCAN, at Γ in one to three of its cells.", "known_error": "In our tests, mostly on vacancies, H and main-group guests in oxides and nitrides, a site's thermodynamic level in HSE06 moved by 0.05 eV in VASP at the same structures (root mean square), by 0.2 in a cell four times as large, and by 0.2 with 60% more starts, which moved a mean of six sites by 0.1. Most hardly moved, and a few by 1 eV or more. Those starts moved HSE06's vertical levels by 0.4 eV, and formation energies in both HSE06 and r²SCAN by 0.2, apart from two sites in Si₃N₄. Where we compared them, HSE06's gaps of such cells lay from about 1.5 eV under measured ones (SiO₂ and AlN) to about 1 over (Nb₂O₅), so whether a level near an edge is in a real film's gap isn't settled.", "check_against_measurements": "In HSE06, eleven vertical levels in amorphous oxides were 0.9 eV from measured absorption, photoemission and detrapping energies (root mean square), which misses our bar of 0.6, though an absorption also has the attraction that these leave out. The error in a change was 1.2 eV, against 2.1 for predicting none. HSE06's thermodynamic levels in two silicate glasses failed against redox potentials in melts: under 80% of pairs were in order, and changes were worse than predicting none. A melt compensates each charge and these cells don't, and the errors follow the defect's charge, by about 1 eV for each unit.", "definitions": "A level is the Fermi level at which two relaxed charges are equal in energy, whatever barrier lies between them. A vertical level keeps the atoms of its first charge, and has no attraction between electron and hole. Each method's edges are its own highest filled and lowest empty levels of the same cell with nothing added. They can be tail states, and they and the film's own traps can lie on the miscoordinated atoms that a fast quench leaves. U is the level at which a charge gains an electron less that at which it loses one. It is given only at sites where every carrier is on or beside the defect, and the spin on the Al changes in both steps with no bond between anions made or broken, so its mean needn't be the difference of the mean levels. A carrier counts as spread if under about half of it lies in a sphere of 15 atoms' volume. So small a cell can't hold a shallow, hydrogen-like state. A state with no unpaired electron is spin-restricted. Each method has its own state of each charge, which is the lowest that it found, except that one with a spread carrier has to be 0.7 eV lower to count, and one with a carrier trapped elsewhere 0.5 eV. Charges that weren't tried can be lower, as the film itself can trap further carriers. A bond is any contact within 0.45 Å of the covalent radii's sum that no third atom bridges at over 80°. Formation energies have the Fermi level at the method's own valence edge, and exchange atoms with fcc Al. They leave out what the glass itself gained, where undoing the defect shows a gain. If the Al held all the change, its formal valence would be the charge. An atom's spin or share is that in its Voronoi cell.", "charges_tried": ["+3", "+2", "+1"], "site": "5 of 6", "place_angstrom": [4.09, 8.76, 8.44], "the_host_cells_atoms_by_number_of_bonds_in_r2scan": {"O": {"2": 2, "3": 42, "4": 27, "5": 1}, "Zr": {"5": 1, "6": 13, "7": 16, "8": 6}}, "structure_before_relaxing_made_from_the_r2scan_host": {"lattice_angstrom": [[11.204, 0.225, 0.148], [0.222, 10.818, -0.21], [0.147, -0.21, 11.094]], "positions_angstrom": {"O1": [10.89, 10.2, 6.5], "O2": [0.36, 4.47, 8.98], "O3": [2.7, 1.7, 4.26], "O4": [1.97, 10.28, 7.81], "O5": [10.08, 2.82, 10.54], "O6": [5.48, 2.83, 4.78], "O7": [5.04, 0.45, 3.21], "O8": [6.17, 8.89, 4.09], "O9": [1.92, 9.09, 10.5], "O10": [4.14, 3.15, 9.76], "O11": [0.84, 1.11, 2.37], "O12": [7.77, 1.85, 2.73], "O13": [2.63, 1.55, 0.39], "O14": [1.19, 3.8, 0.32], "O15": [4.67, 7.08, 9.78], "O16": [3.24, 2.9, 6.46], "O17": [1.28, 7.68, 4.29], "O18": [2.52, 5.21, 7.84], "O19": [7.47, 0.06, 6.06], "O20": [2.7, 5.44, 1.47], "O21": [10.28, 1.81, 4.56], "O22": [6.87, 7.38, 0.7], "O23": [0.3, 4.13, 6.04], "O24": [10.19, 2.56, 7.76], "O25": [10.8, 9.93, 1.43], "O26": [4.38, 7.54, 1.71], "O27": [7.12, 6.85, 3.22], "O28": [11.03, 7.25, 10.78], "O29": [4.79, 0.23, 5.97], "O30": [9.69, 4.94, 4.52], "O31": [9.7, 10.87, 9.05], "O32": [9.7, 5.46, 0.85], "O33": [10.07, 2.91, 2.05], "O34": [9.14, 7.84, 1.9], "O35": [2.51, 10.11, 5.38], "O36": [2.15, 5.13, 4.26], "O37": [9.0, 8.88, 10.55], "O38": [9.23, 0.97, 0.76], "O39": [6.36, 2.26, 7.9], "O40": [8.51, 8.19, 6.68], "O41": [6.8, 10.05, 9.03], "O42": [8.43, 10.26, 3.4], "O43": [9.81, 7.74, 4.38], "O44": [4.18, 0.34, 8.48], "O45": [7.2, 5.64, 5.64], "O46": [0.42, 6.78, 6.59], "O47": [3.89, 7.79, 4.62], "O48": [4.35, 9.53, 10.66], "O49": [1.83, 1.82, 8.64], "O50": [10.95, 10.18, 3.94], "O51": [1.6, 7.66, 1.62], "O52": [2.91, 10.03, 2.82], "O53": [8.48, 4.42, 7.31], "O54": [7.82, 2.66, 5.45], "O55": [4.72, 5.53, 3.45], "O56": [4.66, 5.13, 5.95], "O57": [5.74, 7.42, 6.9], "O58": [7.32, 7.23, 9.29], "O59": [0.99, 1.46, 6.32], "O60": [2.79, 7.69, 7.61], "O61": [0.53, 0.34, 10.2], "O62": [7.14, 1.96, 10.75], "O63": [0.31, 8.46, 8.47], "O64": [6.81, 9.99, 0.74], "O65": [9.6, 6.25, 8.82], "O66": [7.54, 4.67, 2.09], "O67": [2.15, 6.25, 10.26], "O68": [5.98, 4.94, 8.21], "O69": [3.77, 3.03, 2.38], "O70": [11.19, 6.23, 2.79], "O71": [7.97, 4.44, 10.28], "O72": [5.27, 4.54, 0.44], "Zr73": [6.42, 3.89, 6.37], "Zr74": [3.07, 7.94, 0.08], "Zr75": [6.74, 1.24, 4.27], "Zr76": [5.82, 5.89, 1.76], "Zr77": [6.13, 8.51, 10.31], "Zr78": [9.62, 4.12, 9.04], "Zr79": [8.42, 3.24, 0.89], "Zr80": [3.2, 1.03, 2.34], "Zr81": [0.26, 2.06, 0.53], "Zr82": [7.96, 0.06, 10.62], "Zr83": [11.11, 0.8, 8.26], "Zr84": [11.08, 8.49, 2.81], "Zr85": [0.84, 6.49, 8.65], "Zr86": [8.92, 6.85, 10.73], "Zr87": [10.99, 9.47, 10.43], "Zr88": [6.07, 3.49, 9.68], "Zr89": [9.68, 0.8, 2.75], "Zr90": [4.27, 6.28, 7.85], "Zr91": [3.67, 3.69, 4.51], "Zr92": [6.09, 0.3, 7.6], "Zr93": [0.67, 5.75, 0.69], "Zr94": [7.34, 8.83, 2.36], "Zr95": [0.93, 0.61, 4.47], "Zr96": [1.55, 3.49, 7.53], "Zr97": [9.26, 9.5, 5.44], "Zr98": [7.84, 6.55, 7.5], "Zr99": [3.29, 3.73, 0.51], "Zr100": [2.96, 0.88, 6.88], "Zr101": [2.69, -0.08, 9.9], "Zr102": [9.7, 3.31, 5.79], "Zr103": [1.42, 8.63, 6.53], "Zr104": [9.01, 5.92, 2.86], "Zr105": [5.75, 6.85, 4.9], "Zr106": [2.85, 6.77, 3.14], "Zr107": [4.32, 9.78, 4.24], "Zr108": [0.25, 5.83, 4.84], "Al109": [4.09, 8.76, 8.44]}}, "gap_in_hse06_ev": 5.26, "gap_in_r2scan_ev": 4.09, "levels": [{"charges": "+3/+2", "above_valence_edge_in_hse06_ev": 4.51, "below_conduction_edge_in_hse06_ev": 0.75, "above_valence_edge_in_r2scan_ev": 3.76}, {"charges": "+2/+1", "above_valence_edge_in_hse06_ev": 3.28, "below_conduction_edge_in_hse06_ev": 1.98, "above_valence_edge_in_r2scan_ev": 2.55}, {"charges": "+3/+1", "above_valence_edge_in_hse06_ev": 3.89, "below_conduction_edge_in_hse06_ev": 1.37, "above_valence_edge_in_r2scan_ev": 3.16}], "vertical_levels": [{"from_charge": "+2", "to_charge": "+3", "above_valence_edge_in_hse06_ev": 1.7, "below_conduction_edge_in_hse06_ev": 3.56}, {"from_charge": "+2", "to_charge": "+1", "above_valence_edge_in_hse06_ev": 4.46, "below_conduction_edge_in_hse06_ev": 0.8}, {"from_charge": "+1", "to_charge": "+2", "above_valence_edge_in_hse06_ev": 2.01, "below_conduction_edge_in_hse06_ev": 3.25}], "u_by_charge_in_hse06_ev": {"+2": -1.23}, "states_in_hse06": [{"charge": "+3", "unpaired_electrons": 0, "lowest_of_the_charges_tried_at_fermi_levels": "below 3.89 eV", "formation_energy_in_r2scan_ev": -8.59, "correction_included_in_hse06_ev": 0.96, "bonds_of_the_added_Al": "O at 1.74, O at 1.75, O at 1.81, O at 1.84 Å", "unpaired_electrons_tried_in_either_method": [0], "starts": {"HSE06": 1, "r²SCAN": 10}, "largest_force_ev_per_angstrom": 0.034, "relaxed_positions_of_atoms_that_moved_over_0.15_angstrom": {"O10": [4.11, 4.08, 9.54], "O13": [2.83, 1.63, 0.27], "O15": [4.57, 7.43, 9.36], "O18": [2.21, 5.18, 7.68], "O24": [10.36, 2.56, 7.79], "O26": [4.37, 7.42, 1.52], "O39": [6.18, 2.21, 7.98], "O44": [4.16, -0.56, 8.24], "O47": [3.92, 7.86, 4.47], "O49": [2.32, 1.73, 8.63], "O56": [4.61, 5.08, 6.1], "O57": [5.66, 7.69, 6.88], "O60": [2.96, 7.66, 7.35], "O68": [6.13, 4.98, 8.19], "O72": [5.31, 4.38, 0.53], "Zr83": [11.03, 0.64, 8.2], "Zr85": [0.63, 6.41, 8.63], "Zr90": [4.08, 5.63, 8.06], "Zr96": [1.42, 3.32, 7.53], "Al109": [4.42, 8.46, 7.85]}}, {"charge": "+2", "unpaired_electrons": 1, "carriers": "on or beside the defect", "formation_energy_in_r2scan_ev": -4.82, "correction_included_in_hse06_ev": 0.53, "bonds_of_the_added_Al": "O at 1.74, O at 1.75, O at 1.86, Zr at 3.32 Å", "atoms_with_most_spin": [{"atom": "Al109", "spin": 0.49}], "other_minima": [{"uncorrected_energy_over_this_in_hse06_ev": -0.22, "unpaired_electrons": 1, "carriers": "some trapped elsewhere in the film"}], "unpaired_electrons_tried_in_either_method": [1], "starts": {"HSE06": 2, "r²SCAN": 13}, "largest_force_ev_per_angstrom": 0.01, "relaxed_positions_of_atoms_that_moved_over_0.15_angstrom": {"O10": [4.09, 4.0, 9.51], "O13": [2.84, 1.65, 0.32], "O15": [4.59, 7.26, 9.37], "O18": [2.18, 5.22, 7.69], "O26": [4.38, 7.44, 1.51], "O44": [4.18, 0.57, 8.55], "O60": [3.05, 7.64, 7.31], "O63": [0.46, 8.43, 8.5], "O72": [5.3, 4.37, 0.5], "Zr85": [0.6, 6.41, 8.61], "Zr90": [4.07, 5.56, 8.03], "Zr96": [1.34, 3.38, 7.5], "Al109": [4.58, 8.29, 7.83]}}, {"charge": "+1", "unpaired_electrons": 0, "carriers": "on or beside the defect", "lowest_of_the_charges_tried_at_fermi_levels": "above 3.89 eV", "formation_energy_in_r2scan_ev": -2.27, "correction_included_in_hse06_ev": 0.19, "bonds_of_the_added_Al": "O at 1.78, O at 1.78, O at 2.01, Zr at 3.06 Å", "other_minima": [{"uncorrected_energy_over_this_in_hse06_ev": 0.07, "unpaired_electrons": 0}, {"uncorrected_energy_over_this_in_hse06_ev": 1.1, "unpaired_electrons": 2, "carriers": "some trapped elsewhere in the film"}], "unpaired_electrons_tried_in_either_method": [0, 2], "starts": {"HSE06": 3, "r²SCAN": 24}, "largest_force_ev_per_angstrom": 0.034, "relaxed_positions_of_atoms_that_moved_over_0.15_angstrom": {"O10": [4.11, 4.01, 9.51], "O13": [2.85, 1.66, 0.31], "O15": [4.59, 7.26, 9.44], "O18": [2.23, 5.24, 7.71], "O26": [4.35, 7.43, 1.58], "O31": [9.83, 10.84, 9.13], "O41": [6.92, 10.19, 9.14], "O44": [4.17, 0.72, 8.57], "O56": [4.62, 5.0, 6.02], "O57": [5.67, 7.21, 6.94], "O60": [3.08, 7.67, 7.34], "O63": [0.47, 8.43, 8.5], "O68": [6.14, 4.92, 8.17], "O72": [5.3, 4.37, 0.51], "Zr85": [0.62, 6.41, 8.63], "Zr90": [4.14, 5.65, 8.0], "Zr92": [6.01, 0.18, 7.66], "Zr96": [1.38, 3.41, 7.49], "Al109": [4.65, 8.4, 7.78]}}]}